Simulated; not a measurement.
{"formula": "SrPdO(PO4)", "space_group": "C2/c", "property": "magnetic ground state among collinear orders", "method": {"name": "r²SCAN", "program": "dft", "known_error": "On oxides and halides that come out as metals without a U in our tests, it told rightly whether a magnet has a net moment or is an antiferromagnet in 25 of 44, and gave moments to 32 of 38 that have no magnetic order. Its competing phases and elements may have used any of our builds. Put on one zero, their energies agreed within 0.13 meV per atom in nine of ten, but about one magnetic run in fifty ended in another state."}, "values": {"magnetic_order": "none", "kind_of_order_is_decided_in_this_method": true, "net_moment_μB_per_formula_unit": 0.0}, "structure": {"cell": {"a": 6.45, "b": 10.47, "c": 6.745, "beta": 114.03}, "sites": [["Sr", "4e", 0, 0.3327, 0.25], ["Pd", "4a", 0, 0, 0], ["P", "4e", 0, 0.6495, 0.25], ["O", "4e", 0, 0.0797, 0.25], ["O", "8f", 0.1188, 0.2702, 0.64], ["O", "8f", 0.1703, 0.4413, 0.9274]], "relaxed_in": "r²SCAN", "starting_structure": "a calculated one from the Alexandria database"}, "ground_state": {"method": "r²SCAN", "program": "dft", "energy_above_hull_meV_per_atom": 96}, "notes_on_the_results": {"notes": ["Weak moments appear on a coarse mesh of k-points, but the finest leaves only a net 0.21 μB in its cell of 16 atoms, which counts as a trace."]}}